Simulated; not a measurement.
{"formula": "YCI", "space_group": "C2/m", "property": "relaxed structure and formation energy", "method": {"name": "r²SCAN+rVV10", "program": "dft", "known_error": "On layered crystals in our tests, it missed measured formation enthalpies by 0.08 eV per atom and volumes by 1.9% on average. Its competing phases and elements may have used any of our builds. Put on one zero, their energies agreed within 0.13 meV per atom in nine of ten, but about one magnetic run in fifty ended in another state."}, "notes": ["A learned potential took the relaxation's first steps, and DFT finished it. No distortion of lower symmetry was looked for, except any that an order of spins or orbitals brings, so the crystal may be unstable against one.", "The values with spin–orbit coupling rest on a further run, with no atom moved. All the others leave it out.", "The hull is built from a list of measured and predicted phases of these elements, in the same method. Most of those were relaxed by a learned potential and then loosely by DFT, which in a few left the potential's cell as it was.", "In our tests the cohesive energies of 22 transition metals missed by 0.4 eV per atom on average, and a compound carries its elements' errors in proportion.", "The states at the Fermi level are averaged over about 0.1 eV.", "The formation energy is relative to hcp Y (ferromagnetic in r²SCAN+rVV10, unlike the real metal; the moments lower that metal by about 40 meV per Y atom), graphite and solid I₂.", "Our list of phases has no other structure of this formula, so none was compared."], "values": {"formation_energy_eV_per_atom": -1.063, "energy_above_hull_meV_per_atom": 0, "cohesive_energy_eV_per_atom": 5.56, "band_gap_eV": 0.0, "states_at_fermi_level_per_eV_per_atom": 0.33, "unenhanced_sommerfeld_coefficient_mJ_per_K2_per_mol_of_atoms": 0.78, "density_g_per_cm3": 5.14, "volume_Å3_per_atom": 24.55, "magnetic_order": "none", "formation_energy_with_spin_orbit_eV_per_atom": -1.054, "band_gap_with_spin_orbit_eV": 0.0, "states_at_fermi_level_with_spin_orbit_per_eV_per_atom": 0.33, "dimensions_of_bonding": 2, "is_polar": false, "nearest_neighbours_Å": {"C–C": 1.32, "Y–C": 2.34, "Y–I": 3.09}, "neighbours": {"Y": "5 C (1 at 2.34, 2 at 2.62 and 2 at 2.70 Å), 3 I (2 at 3.09 and 1 at 3.22 Å) and 1 Y at 3.36 Å", "C": "1 C at 1.32 Å and 5 Y (1 at 2.34, 2 at 2.62 and 2 at 2.70 Å)", "I": "3 Y (2 at 3.09 and 1 at 3.22 Å)"}, "lowest_mixture_of_other_formulas": [{"formula": "Y2CI3", "space_group": "Pnnm", "share_of_atoms": 0.667, "formation_energy_eV_per_atom": -1.35, "structure_is_by_analogy": true}, {"formula": "Y4C7", "space_group": "P2_1/c", "share_of_atoms": 0.306, "formation_energy_eV_per_atom": -0.469, "structure_is_from": "the Materials Project"}, {"formula": "C", "share_of_atoms": 0.028}], "energy_above_that_mixture_meV_per_atom": -20}, "measured": ["Measured at an unlisted temperature: a = 7.174 Å, b = 3.866 Å, c = 10.412 Å and β = 92.98° (Zeitschrift für Kristallographie 209, 281, 1994; COD 8103927). The relaxed volume is 2.1% larger. In the measured cell, the relaxed fractional coordinates put every atom within 0.05 Å of its measured place.", "The measured bulk modulus is 37 GPa, at room temperature, by neutron diffraction under pressure, on a powder (Ahn et al., arXiv:cond-mat/0412265, 2004).", "The measured highest zone-centre phonon that isn't an LO mode is 1588 cm⁻¹ (quoted by Akashi et al., arXiv:2103.05312, 2021).", "The measured superconducting critical temperature is 10.15 K, by magnetic susceptibility, on a polycrystal (Ahn et al., arXiv:cond-mat/0412265, 2004).", "Measured: band gap 0 eV (a metal, no gap).", "Measured: volume 24.03 Å³/atom (diffraction)."], "structure": {"cell": {"a": 7.242, "b": 3.893, "c": 10.47, "beta": 93.72}, "sites": [["Y", "4i", 0.145, 0, 0.1321], ["C", "4i", 0.4233, 0, 0.031], ["I", "4i", 0.1739, 0, 0.6675]], "relaxed_in": "r²SCAN+rVV10", "before_relaxation": {"source": "a measured one from the Crystallography Open Database", "space_group": "C2/m", "cell": {"a": 7.174, "b": 3.866, "c": 10.412, "beta": 92.98}, "sites": [["Y", "4i", 0.147, 0, 0.136], ["C", "4i", 0.4237, 0, 0.0306], ["I", "4i", 0.1707, 0, 0.6676]]}}, "notes_on_the_results": {"notes": ["Through its 5 C and 3 I, Y shares faces with 3 Y, and edges with 8 Y.", "The strongest bonds, judged by their lengths, form layers, and the shortest contact between those is I–I at 4.18 Å.", "The relaxed crystal is itself among the listed phases, one from the Materials Project, and the Materials Project or the COD lists a sample in its space group.", "No lower state came from starting with parallel spins."]}, "run_times": {"relaxation_and_ground_state": ["r²SCAN+rVV10 single point, 2 runs (6 atoms): 8 s (225 k-points, light settings) and 12 s (72 k-points, spin-polarised) on 4 vCPUs (AMD EPYC).", "r²SCAN+rVV10 single point, 2 runs (6 atoms, 225 k-points, spin-polarised, light settings): 6 s each on 16 vCPUs (AMD EPYC).", "r²SCAN+rVV10 relaxation, 2 runs (6 atoms, 7 steps): 16 s (240 k-points) and 17 s (640 k-points) on 16 vCPUs (AMD EPYC).", "r²SCAN+rVV10 single point with band energies (6 atoms, 300 k-points, bands at 421 k-points): 7 s on 16 vCPUs (AMD EPYC).", "r²SCAN+rVV10 single point with density of states (6 atoms, 144 k-points, 1,152-point k-mesh for the density of states): 8 s on 16 vCPUs (AMD EPYC).", "r²SCAN+rVV10+SOC single point with density of states (6 atoms, 144 k-points, 1,152-point k-mesh for the density of states): 17 s on 16 vCPUs (AMD EPYC).", "Together these used 22 vCPU-minutes."]}}